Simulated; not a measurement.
{"formula": "LaY5N6", "space_group": "C2/m", "property": "point defect", "of": {"defect": "N vacancy", "site": ["N", "4i", 0.2591, 0, 0.7449]}, "method": {"name": "r²SCAN supercell at one k-point, searched from several starting structures in PBEsol, corrected for its size, and set against HSE06's band edges", "program": "VASP 6.6.1, with our DFT code for the band edges and the permittivity, and pydefect 0.10.1 for the correction", "known_error": "Seven anion vacancies' levels were 0.6 eV from measured ones on average; formation energies were 0.5 eV off for Schottky and Frenkel pairs, nearly all in halides, and a like calculation of neutral oxygen vacancies was 0.8 eV off."}, "caution": "Some of these results are doubtful; see the notes after them.", "values": {"stable_charges": null, "transition_levels": null, "formation_energy_with_fermi_level_at_valence_band_top_eV": null, "formation_energy_with_fermi_level_in_mid_gap_eV": null}, "structure": {"cell": {"a": 6.088, "b": 10.545, "c": 6.08, "beta": 109.48}, "sites": [["La", "2a", 0, 0, 0], ["Y", "2d", 0, 0.5, 0.5], ["Y", "4g", 0, 0.3336, 0], ["Y", "4h", 0, 0.1687, 0.5], ["N", "4i", 0.2591, 0, 0.7449], ["N", "8j", 0.243, 0.328, 0.7453]], "relaxed_in": "r²SCAN", "starting_structure": "a calculated one from the Alexandria database"}, "ground_state": {"method": "r²SCAN", "program": "our DFT code", "energy_above_hull_meV_per_atom": 35, "magnetic_order": "none"}, "notes_on_the_results": {"notes": ["Charges from +3 to +1 were calculated, in a supercell of 60 atoms whose images lie 9.9 Å apart. There, at one mean-value k-point, away from Γ, VASP relaxed six defect structures with PBEsol, and then, with r²SCAN, the best at each charge that the defect held. A relaxation stops, often at its first step in the second functional, once it is predicted to gain under 4 meV more in the first or 8 meV in the second, and that gain is counted. One that runs out of steps may have up to 50 meV left. The size correction (after Kumagai and Oba) uses a static permittivity of 192 to over 200 by axis. Of two sites it is on the one that is lowest at a charge of +3, by 0.02 eV in PBEsol. Its other charges were started only there, and on another site its levels may differ.", "The band edges are HSE06's, by our DFT code, 1.1 eV apart. Aligned by the mean electrostatic potential, HSE06's valence-band top lies 0.47 eV below r²SCAN's, and its conduction-band bottom level with r²SCAN's, whose gap is 0.61 eV with the supercell's settings. Unless it is said below, a deep level stays put while those edges move, so its depth changes by that edge's shift.", "The defect's levels aren't settled, since the perfect crystal itself gains by the distortion that the defect sets off.", "What follows is what came out all the same, and none of it is settled. Started from the distortion around one of the defect's states, the perfect supercell falls by 0.15 eV in PBEsol, and each state's energy may hold a gain of that kind. As the Fermi level rises through the gap, the defect's charge goes from +3 to +2, then +1, then 0. (+3/+2) lies 0.61 eV above the valence-band top and 0.47 eV below the conduction-band bottom. (+2/+1) isn't settled: at a charge of +1, a further electron may well be held like the one before it, but this method can't show by how much. (+1/0) isn't settled: at a charge of +1, a further electron may well be held like the one before it, but this method can't show by how much. It isn't known whether the defect can turn negative.", "At a charge of +3, its 5 nearest Y (at first 2.41 to 2.51 Å away) move about 0.2 Å outwards, and its nearest La (at first 2.55 Å away) moves about 0.05 Å outwards. At a charge of +2, with one unpaired electron and 75% of the atoms' spin on five Y and one La, its 5 nearest Y (at first 2.41 to 2.51 Å away) move about 0.15 Å outwards, and its nearest La (at first 2.55 Å away) moves about 0.1 Å outwards.", "Formation energy, not settled: −1.56 eV with the Fermi level in mid-gap (−3.19 eV at the valence-band top and −0.41 eV or less at the conduction-band bottom), under the conditions of growth that favour the defect most, with a chemical potential, counted from the element at 0 K, of −2.89 eV for N, in equilibrium with solid LaN from our own calculations and solid La₆N₅ from Alexandria. Under the conditions that favour it least, it costs 1.86 eV more. Where the energy is below zero, the defect would form until it had moved the Fermi level. These energies put the crystal 35 meV per atom above its competing phases of other formulas, so it is taken as level with them, which narrows the chemical potentials' range or fixes them.", "At a charge of +2 the defect can capture a hole from the valence-band top, which frees 0.61 eV. Its luminescence isn't settled, since its levels aren't, so these numbers are only for information. The atoms then move, by 1.7 amu^½ Å in mass-weighted distance, and give 0.29 eV to phonons, so the emission peaks at 0.32 eV. Of that relaxation, 0.12 eV is the correction for the cell's size, mostly for the ions' polarisation beyond it. The motion and its forces are only those within the cell. By the forces that set off that motion, the phonons' mean energy is 44 meV, and so the Huang–Rhys factor is 6.7. That makes the band 0.27 eV wide at half its height in the cold, and 0.32 eV at 300 K. The two states' parabolas cross 0.09 eV up, which is the classical barrier to capture without light. Any error in HSE06's gap passes into these energies.", "These further numbers aren't settled. By r²SCAN's own states, at +3, +2 and +1, (+2/+1) lies 0.54 eV inside the conduction band.", "The remaining notes are on the crystal's structure and ground state.", "At its size, the gap in r²SCAN is typically 20 to 40% too narrow, by our tests, and can be under half the real one."]}, "run_times": {"this_property": ["Our DFT code, r²SCAN single point (12 atoms, 60 k-points): 13 s on 4 vCPUs (Intel Xeon).", "Our DFT code, HSE06 single point with band energies (12 atoms, 100 k-points, bands at 3 k-points): 54 s on 16 vCPUs (AMD EPYC).", "Our DFT code, r²SCAN single point with band energies (12 atoms, 5×5×5 k-mesh, bands at 4 k-points): 25 s on 4 vCPUs (Intel Xeon).", "Our DFT code, r²SCAN DFPT Γ-point phonons, permittivity and Born charges with their ground state (12 atoms, 6×6×6 k-mesh, further k-points of its own for the field's response): 2.4 min on 16 vCPUs (Intel Xeon).", "Our DFT code, r²SCAN DFPT Γ-point phonons with their ground state (12 atoms, 840 k-points): 76 min on 16 vCPUs (Intel Xeon).", "pydefect, finite-size charge corrections, 11 runs: 2 to 3 s each on 4 vCPUs, summing to 23 s.", "Its runs, timed or not, include those on the perfect crystal, and any on an element, but not those behind its hull of competing phases."]}}